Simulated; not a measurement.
{"formula": "Sc5Si2Sb", "space_group": "I4/mcm", "property": "magnetic ground state among collinear orders", "method": {"name": "r²SCAN", "program": "dft", "known_error": "On metals with no moment on V to Ni or in an f shell in our tests, it told rightly whether a magnet has a net moment or is an antiferromagnet in 4 of 7, gave moments to 7 of 18 that have no magnetic order, and made weak magnets' moments several times too large. Its competing phases and elements may have used any of our builds. Put on one zero, their energies agreed within 0.13 meV per atom in nine of ten, but about one magnetic run in fifty ended in another state."}, "notes": ["The moments are spins alone, and a site's is that within a sphere whose radius is about 0.4 of its atom's shortest bond.", "A label such as Sc1 counts that element's sites, in the structure's order.", "The values with spin–orbit coupling rest on a further run, with no atom moved and the spins started along c. All the others leave it out.", "The polarisation is averaged over about 0.1 eV.", "r²SCAN can give a metal moments that are too large, or that the real one lacks, and can choose the wrong order."], "caution": "Some of these results are doubtful; see the notes after them.", "structure": {"cell": {"a": 7.158, "c": 12.962}, "sites": [["Sc", "4c", 0, 0, 0], ["Sc", "16l", 0.1647, 0.6647, 0.1408], ["Si", "8h", 0.3685, 0.8685, 0], ["Sb", "4a", 0, 0, 0.25]], "relaxed_in": "r²SCAN", "starting_structure": "a calculated one from the Alexandria database"}, "values": {"magnetic_order": "ferromagnetic", "kind_of_order_is_decided_in_this_method": true, "net_moment_μB_per_formula_unit": 2.25, "magnetisation_T": 0.16, "site_moments_μB": {"Sc1": 0.33, "Sc2": 0.23, "Sb": -0.05}, "spin_polarisation_at_fermi_level_percent": 46, "with_spin_orbit": {"sizes_of_spin_moments_μB": {"Sc": {"from": 0.23, "to": 0.34}}, "net_spin_moment_μB_per_formula_unit": 2.27}, "without_it_on_the_same_k_points": {"sizes_of_spin_moments_μB": {"Sc": {"from": 0.23, "to": 0.34}}, "net_spin_moment_μB_per_formula_unit": 2.27}, "list_of_orders": [{"order": "parallel spins", "energy_meV_per_magnetic_atom": 0}, {"order": "spins opposed in none of the Sc2–Sc2 pairs at 3.33 Å, all at 3.65 Å and none at 3.69 Å (0.2 μB on only 4/5 of the Sc)", "energy_meV_per_magnetic_atom": 15.7}, {"order": "spins opposed in half of the Sc1–Sc2 pairs at 3.24 Å, all of the Sc2–Sc2 pairs at 3.33 Å, all at 3.65 Å, half at 3.69 Å and none of the Sc1–Sc1 pairs at 6.48 Å (0.2 μB on only 4/5 of the Sc)", "energy_meV_per_magnetic_atom": 21}]}, "ground_state": {"method": "r²SCAN", "program": "dft", "energy_above_hull_meV_per_atom": 23}, "notes_on_the_results": {"notes": ["By their coarse meshes of k-points, the list's energies can be several meV off.", "No state is clearly lower than this one, of those found from 15 collinear starts. The list's distances and energies, per Sc, are from rougher runs with fewer k-points, on the structure relaxed from parallel spins. The list leaves out further states, from +23 up."]}}